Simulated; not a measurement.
{"formula": "MgCu5In2", "space_group": "P4/mmm", "property": "relaxed structure and formation energy", "method": {"name": "r²SCAN", "program": "dft", "known_error": "On alloys and other crystals with few anions or none in our tests, it missed measured formation enthalpies by 0.05 eV per atom and volumes by 1.5% on average. Its competing phases and elements may have used any of our builds. Put on one zero, their energies agreed within 0.13 meV per atom in nine of ten, but about one magnetic run in fifty ended in another state."}, "notes": ["A learned potential took the relaxation's first steps, and DFT finished it. No distortion of lower symmetry was looked for, except any that an order of spins or orbitals brings, so the crystal may be unstable against one.", "The hull is built from a list of measured and predicted phases of these elements, in the same method. Most of those were relaxed by a learned potential and then loosely by DFT, which in a few left the potential's cell as it was.", "In our tests the cohesive energies of 22 transition metals missed by 0.4 eV per atom on average, and a compound carries its elements' errors in proportion.", "The states at the Fermi level are averaged over about 0.1 eV.", "A label such as Cu1 counts that element's sites, in the structure's order.", "The formation energy is relative to hcp Mg, fcc Cu and tetragonal In.", "Our list of phases has no other structure of this formula, so none was compared."], "values": {"formation_energy_eV_per_atom": -0.026, "energy_above_hull_meV_per_atom": 80, "cohesive_energy_eV_per_atom": 3.27, "band_gap_eV": 0.0, "states_at_fermi_level_per_eV_per_atom": 0.24, "unenhanced_sommerfeld_coefficient_mJ_per_K2_per_mol_of_atoms": 0.57, "density_g_per_cm3": 8.05, "volume_Å3_per_atom": 14.73, "magnetic_order": "none", "dimensions_of_bonding": 3, "is_polar": false, "nearest_neighbours_Å": {"Cu–Cu": 2.62, "Cu–In": 2.62, "Mg–Cu": 2.73}, "neighbours": {"Mg": "8 Cu at 2.73 Å and 6 In at 3.09 Å", "Cu1": "8 Cu at 2.62 Å and 6 In at 3.09 Å", "Cu2": "7 Cu (2 at 2.62, 1 at 2.90 and 4 at 3.09 Å), 4 In (2 at 2.62 and 2 at 2.73 Å) and 2 Mg at 2.73 Å", "In1": "8 Cu at 2.62 Å and 2 Mg at 3.09 Å", "In2": "10 Cu (8 at 2.73 and 2 at 3.09 Å) and 4 Mg at 3.09 Å"}, "lowest_mixture_of_other_formulas": [{"formula": "MgCu4In", "space_group": "F-43m", "share_of_atoms": 0.75, "formation_energy_eV_per_atom": -0.121, "structure_is_from": "the Materials Project"}, {"formula": "CuIn", "space_group": "P6/mmm", "share_of_atoms": 0.25, "formation_energy_eV_per_atom": -0.061, "structure_is_from": "Alexandria"}], "energy_above_that_mixture_meV_per_atom": 80}, "structure": {"cell": {"a": 4.368, "c": 6.178}, "sites": [["Mg", "1a", 0, 0, 0], ["Cu", "1d", 0.5, 0.5, 0.5], ["Cu", "4i", 0, 0.5, 0.2653], ["In", "1b", 0, 0, 0.5], ["In", "1c", 0.5, 0.5, 0]], "relaxed_in": "r²SCAN", "before_relaxation": {"source": "a calculated one from the Open Quantum Materials Database", "space_group": "P4/mmm", "cell": {"a": 4.391, "c": 6.214}, "sites": [["Mg", "1a", 0, 0, 0], ["Cu", "1d", 0.5, 0.5, 0.5], ["Cu", "4i", 0, 0.5, 0.2617], ["In", "1b", 0, 0, 0.5], ["In", "1c", 0.5, 0.5, 0]]}}, "notes_on_the_results": {"notes": ["No lower state came from starting with parallel spins."]}, "run_times": {"relaxation_and_ground_state": ["The learned potential PET-MAD, first guess at the structure, which DFT may not use (8 atoms): 11 s on 4 vCPUs (AMD EPYC).", "r²SCAN single point, 5 runs (8 atoms): from 6 s (256 k-points, light settings) to 10 s (720 k-points) on 4 vCPUs (AMD EPYC), summing to 41 s.", "r²SCAN relaxation (8 atoms, 288 k-points, 5 steps): 13 s on 4 vCPUs (AMD EPYC).", "r²SCAN relaxation (8 atoms, 720 k-points, 6 steps): 13 s on 16 vCPUs (AMD EPYC).", "r²SCAN single point with band energies (8 atoms, 392 k-points, bands at 186 k-points): 13 s on 4 vCPUs (AMD EPYC).", "Together these used 8.7 vCPU-minutes."]}}